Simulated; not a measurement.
{"formula": "UCl3·6H2O", "space_group": "P2/c", "property": "lattice thermal conductivity", "of": {"temperature_K": 300}, "method": {"name": "the phonons' Boltzmann equation with three-phonon, four-phonon and isotope scattering but none by spins, and wave-like tunnelling between branches, on forces from r²SCAN+rVV10", "program": "The DFT code, phono3py 4.13 and FourPhonon 1.3, with our own scripts for the force constants", "known_error": "In our tests near 300 K, some in PBEsol, crystals that were too anharmonic for this method or had imaginary modes came out at 0.3 to 4 times the measured value."}, "notes": ["The crystal is taken as perfectly ordered, and any mixing of its elements on one kind of site, as in a solid solution, would usually lower the conductivity, and greatly if their masses differ widely.", "The forces are those of the ferromagnetic state that was calculated, at 0 K. Heat that the spins carry is left out, and so is their scattering of phonons. That scattering would lower the lattice's part, above all where the spins are disordered. In our test at 300 K, MnF₂, MnO and MnTe, and NiO and Fe₂O₃ with a U, came out at 0.7 to 1.4 times their measured conductivities, but Cr₂O₃ at 3.4 times.", "An element's sites are numbered in the order in which the structure lists them.", "Wavevectors q are in the reciprocal axes of the conventional cell.", "The vibrations are calculated without spin–orbit coupling, which can shift them with such heavy atoms.", "The remaining notes are on the crystal's structure and ground state.", "A partly filled 5f shell has several states in r²SCAN, and a calculation can end in one that is up to 0.1 eV per atom above the lowest, with another gap and another ranking of the magnetic orders.", "The ground state's moments on uranium are the spins alone, without the orbital moments that spin–orbit coupling brings. The real moments on uranium, and their order, may be quite different, or they may vanish.", "r²SCAN puts the filled 5f levels of uranium too high and the empty ones too low, so the real gap may be much wider than r²SCAN's, as it was by 1.5 to 2 eV in our tests of three dioxides.", "With spin–orbit coupling a gap in r²SCAN+rVV10 is usually too narrow, so it needn't be nearer the real one than the gap without.", "r²SCAN+rVV10 can choose the wrong magnetic order, or give one to a crystal that really has none."], "caution": "Some of these results are doubtful; see the notes after them.", "values": {"conductivity_W_per_m_K": null}, "structure": {"cell": {"a": 7.989, "b": 6.53, "c": 12.103, "beta": 127.49}, "sites": [["U", "2e", 0, 0.1484, 0.25], ["O", "4g", 0.0592, 0.4264, 0.1396], ["O", "4g", 0.2715, 0.0455, 0.2187], ["O", "4g", 0.3391, 0.3052, 0.4438], ["H", "4g", 0.0271, 0.4488, 0.8918], ["H", "4g", 0.2004, 0.4723, 0.1755], ["H", "4g", 0.2594, 0.091, 0.1369], ["H", "4g", 0.337, 0.0893, 0.7413], ["H", "4g", 0.378, 0.3442, 0.5347], ["H", "4g", 0.4719, 0.2634, 0.4626], ["Cl", "2f", 0.5, 0.62, 0.25], ["Cl", "4g", 0.2094, 0.1804, 0.9479]], "relaxed_in": "r²SCAN+rVV10", "starting_structure": "a calculated one from the Materials Project"}, "ground_state": {"method": "r²SCAN+rVV10", "program": "dft", "energy_above_hull_meV_per_atom": 3, "magnetic_order": "ferromagnetic", "kind_of_order_is_decided_in_this_method": false}, "notes_on_the_results": {"notes": ["The conductivity isn't settled, since the calculation gives its phonons a mean width of 31.0% of their frequencies, counting none as over 100%, which is too wide for the method, whose limit is 8%. That width may be the method's error, since the crystal has stiff bonds, with phonons up to 3614 cm⁻¹, and where such bonds swing, as in a molecular ion, this method can overstate four-phonon scattering. Without four-phonon scattering, whose calculated rates are unsure once they are so high, the mean width would be 5.7%. The fitted force constants give no imaginary phonon.", "Much of the heat would pass by tunnelling between modes, which this method overestimates in a crystal of weakly bound layers, chains or molecules. The solution itself came to 1.56 W/(m K), as a mean over directions. That and the figures below may be far off, and count as no values. In our tests, crystals that were too anharmonic mostly came out at 0.4 to 0.9 times their measured conductivities, but CuI at 4 times. The force constants were fitted to the forces in 70 randomly displaced supercells, with Born charges found by perturbation theory with PBEsol+U, on the crystal as relaxed in that, with a U of 4 eV on uranium.", "By direction, the solution came to 1.82 W/(m K) along a, 1.43 along b and 1.65 along c, and its principal values are 1.42, 1.43 and 1.84. The lowest lies 11° from the normal to a and b. The lowest isn't settled, since much of it is tunnelling between modes, which this method overestimates across weakly bound layers or chains. The middle principal value, 1.43, may be too high, since 80% of it is tunnelling between modes, which this method overestimates across weakly bound chains or molecules.", "The heat capacity is 2.10 MJ/(m³ K). In displacements as large as classical thermal motion's, the cubic forces are 22% of the harmonic ones. The strongest bonds set that figure, which says little of a loosely held atom. Over all the modes, most of which carry little heat, the phonons' widths are on average 31.0% of their frequencies, and would be 5.7% without four-phonon scattering. Four-phonon collisions make 47% of the scattering of those that carry the heat.", "Half of the heat is carried by phonons below 32 cm⁻¹, and nine tenths below 100, in a spectrum that reaches 3614 and whose widest gap runs from 1660 to 3388. Half is carried by free paths of over 4.9 nm, in modes that hold 0.82% of the heat capacity. Half is carried by phonons that are faster than 1.5 km/s, and half by those that live longer than 3.0 ps. These medians follow whichever modes still carry the heat, so more scattering can raise them.", "By frequency, in steps of 20 cm⁻¹ from zero, the shares of the heat are 21, 44, 17, 6, 4, 3, 2 and 2%, with 4% above 160. By branch, counted from the lowest at each wavevector, the first 6 carry 31, 23, 7, 10, 7 and 2%, and the other 126 together 19%.", "These are the 8 modes with the largest shares of the heat on this mesh of 105 wavevectors, each with its number of equivalent wavevectors, its frequency, speed and lifetime, and their joint share: branch 1 at q = (1/5, 1/7, −1/3), ×4, 21 cm⁻¹, 1.7 km/s, 8.3 ps, 4.3%; branch 1 at q = (0, 1/7, 0), ×2, 11 cm⁻¹, 1.5 km/s, 22 ps, 4.0%; branch 4 at q = (1/5, 0, 0), ×2, 39 cm⁻¹, 3.0 km/s, 3.5 ps, 3.9%; branch 2 at q = (1/5, 1/7, −1/3), ×4, 24 cm⁻¹, 1.9 km/s, 5.7 ps, 3.8%; branch 1 at q = (1/5, 0, 0), ×2, 16 cm⁻¹, 1.7 km/s, 8.4 ps, 3.1%; branch 2 at q = (0, 1/7, 1/3), ×4, 24 cm⁻¹, 1.9 km/s, 4.1 ps, 2.9%; branch 2 at q = (1/5, 0, −1/3), ×2, 20 cm⁻¹, 1.8 km/s, 7.7 ps, 2.9%; branch 2 at q = (1/5, 1/7, 0), ×4, 24 cm⁻¹, 1.8 km/s, 4.1 ps, 2.4%. The modes nearest Γ also stand for the longer waves that the mesh misses, so their shares, and those of the lowest frequencies, depend on the mesh. The four-phonon rates are sampled at random, so the lifetime and share of a mode that is scattered mostly that way can be far off.", "It would be 21% higher without four-phonon scattering, the same with one isotope of each element, and the same by relaxation times, which treat every collision as resisting the flow. Tunnelling between modes gives 83% of it, or 1.3 W/(m K), which is left out of the shares of the heat above. Our own correction for the longest sound waves, which phono3py's mesh samples poorly, gives 3% of the conductivity. In grains of 100 nm, whose walls scatter every phonon, it is 1.54 W/(m K), or 99% as much. That includes 1.3 W/(m K) of tunnelling, which was calculated again with the walls' scattering added to the modes' widths. Of the heat in those grains, tunnelling aside, half is carried below 33 cm⁻¹ and nine tenths below 104, and the lowest three branches carry 60%. Tunnelling isn't calculated again for the mean values without four-phonon scattering and with one isotope of each element, but is held at 1.3 W/(m K).", "By the fitted force constants, the lowest optical mode at Γ is 35 cm⁻¹, moving the atoms mostly along b, with 62% of its kinetic energy on U, 18% on Cl (14% on Cl2) and 18% on O; and the lowest mode of the waves that double the cell, at q = (0, 0, 1/2), is 19 cm⁻¹, with 56% of its kinetic energy on U, 22% on Cl (15% on Cl2) and 20% on O. Under 40 cm⁻¹ the fit can be off by tens of cm⁻¹, and can hide a weak instability. A mode can be low because its atoms are heavy, so these shares needn't show which atom is held most loosely.", "At 300 K its phonons are strongly damped. Heat then also shifts their frequencies, which is left out, and can change the value by a third or more. The widths and the four-phonon share may be too high, and the conductivity too low, since the crystal has stiff bonds, with phonons up to 3614 cm⁻¹, and where such bonds swing, as in a molecular ion, this method can overstate four-phonon scattering. Hydrogen's zero-point motion is large, and its effect on the force constants is left out. In our test, r²SCAN gave LiH 1.5 times its measured conductivity, and NaH 3 times a pressed pellet's.", "In its harmonic spectrum, by frozen waves, a mode at Γ or on the zone's boundary is too soft, beside the calculation's noise, to be sure of its frequency or that it's real.", "The remaining notes are on the crystal's structure and ground state.", "The magnetic order is undecided, since the lowest states are too close to rank with confidence."]}, "run_times": {"this_property": ["Drawing of randomly displaced supercells: 7 s on 4 vCPUs (Intel Xeon).", "r²SCAN+rVV10 single point, 74 runs (spin-polarised): from 46 s (132 atoms, 6 k-points) to 6.3 min (220 atoms, 9 k-points) on 16 vCPUs (Intel Xeon), summing to 3.0 h.", "PBEsol+U single point, 2 runs (44 atoms, 24 k-points, spin-polarised): 27 to 43 s each on 16 vCPUs (Intel Xeon).", "PBEsol+U search for the lowest filling of the orbitals (44 atoms, 8 k-points, spin-polarised, light settings): 2.9 min on 4 vCPUs (Intel Xeon).", "PBEsol+U relaxation, 2 runs (44 atoms, spin-polarised): 1.7 min (72 k-points, 2 steps) and 3.1 min (24 k-points, 12 steps) on 16 vCPUs (Intel Xeon).", "PBEsol+U single point with band energies, 2 runs (44 atoms, 72 k-points, spin-polarised): 52 s (bands at 21 k-points) and 97 s (bands at 71 k-points) on 16 vCPUs (Intel Xeon).", "PBEsol+U DFPT permittivity and Born charges with their ground state (44 atoms, 36 k-points, 144-point k-mesh for the field's response in a reduced basis, spin-polarised): 7.0 min on 16 vCPUs (Intel Xeon).", "phono3py and FourPhonon, phonon Boltzmann transport with three-phonon scattering and randomly sampled four-phonon processes, after a fit of force constants to given forces (44 atoms, 105 three-phonon q-points): 24 min on 16 vCPUs (AMD EPYC).", "Together these used 59 vCPU-hours."]}}